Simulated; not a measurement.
{"formula": "Sn3Se4", "space_group": "C2/m", "property": "optical response and colour of a metal", "method": {"name": "r²SCAN+rVV10", "program": "dft", "known_error": "In our tests on 21 metals, its reflectance near 633 nm missed the measured one by 4 percentage points in the median, but by 19 to 28 in copper, TiN and AuAl₂, and in an earlier test by 38 in VN."}, "notes": ["The spectrum is that of independent particles, without local fields or spin–orbit coupling. The free electrons' damping isn't calculated, but taken as 0.1 eV. The transitions between bands are smeared by 0.1 eV, and their lifetimes, which would smooth peaks and dips, are left out.", "A reflectance is a flat surface's at normal incidence, and the colour is that of its mirror reflection in daylight. They and ε are means over polarisations. The film is free-standing and has that mean ε, and the sunlight is AM1.5G. The sphere is far smaller than the wavelength, and a value for a range is a mean over photon energy.", "The lowest plasmon is taken as the first energy at which ε₁ rises through zero with an ε₂ under 2, or under 5 if that zero is sharp. The strongest peak of energy loss can lie far higher. Over 8 eV ε₁ often grazes zero, so the plasmon can be many eV wide, and another zero could have counted. Its energy hasn't been tested against measurement."], "caution": "The crystal's structure or ground state is in some doubt; see the notes after the results.", "values": {"unscreened_plasma_energy_of_free_electrons_eV": 2.91, "least_unscreened_plasma_energy_over_polarisations_eV": 2.52, "polarisation_of_plasmon_and_onset": "in the direction in which the crystal conducts best", "lowest_plasmon_eV": 15.88, "interband_onset_eV": null, "reflectance_percent": {"450 nm": 42, "550 nm": 40, "633 nm": 33, "650 nm": 33}, "permittivity_at_633_nm": {"ε1": 10, "ε2": 6.5}, "interband_ε2": {"0.5 eV": 25, "0.75 eV": 17, "1 eV": 15, "1.25 eV": 8.8, "1.5 eV": 6.4, "2 eV": 6.6, "3 eV": 14, "5 eV": 9.4}, "colour_CIELAB": {"L*": 68, "a*": -4, "b*": -4, "C*": 5}, "sunlight_absorbed_by_an_opaque_piece_percent": 60, "daylight_through_a_10_nm_film_percent": 36, "width_of_hyperbolic_range_eV": 0.0, "absorption_of_a_small_sphere_in_water_um2_per_um3": {"400 to 700 nm": 9.0, "700 to 1350 nm": 8.2}, "mean_interband_ε2_from_800_to_2500_nm": 13}, "structure": {"cell": {"a": 15.447, "b": 3.996, "c": 6.934, "beta": 115.95}, "sites": [["Sn", "2a", 0, 0, 0], ["Sn", "4i", 0.2639, 0, 0.2762], ["Se", "4i", 0.125, 0, 0.4535], ["Se", "4i", 0.3735, 0, 0.0292]], "relaxed_in": "r²SCAN+rVV10", "starting_structure": "a calculated one from the Alexandria database"}, "ground_state": {"method": "r²SCAN+rVV10", "program": "dft", "energy_above_hull_meV_per_atom": 67, "magnetic_order": "none"}, "notes_on_the_results": {"notes": ["The free electrons' plasma energy is 2.91 eV (3.3 at 12° from a, 2.9 along b and 2.5 at 14° from c). The plasmon is given for light polarised in the direction in which the crystal conducts best. That polarisation's ε₁ first rises through zero at 0.69 eV, but with an ε₂ of 23 that is too damped to count as a plasmon. The lowest zero that is sharp, or has little loss, is the plasmon at 15.88 eV.", "Up to 8 eV, the mean ε₂ of the transitions between bands has a local peak of 16 at 3.3 eV. For light polarised in the direction in which the crystal conducts best, the ε₂ of the transitions between bands is already over 1 at 0.3 eV, the lowest energy that is looked at, so no onset is given. A clear window, in which it stays under 1 just above the plasmon, is looked for only where the plasmon lies under 5 eV.", "Between 0.5 and 5 eV, a small sphere of it in water absorbs with its most prominent peak at 1.24 eV, where its cross-section for each volume is 10 μm² per μm³ and ε is 2.3 + 7.1i for the polarisation that absorbs most. By 5 eV that cross-section has risen further, to 56. The sphere's plasmon needs ε₁ near −3.5 and a small ε₂.", "From 3.74 eV to 4.45 eV, ε₁ is negative for one polarisation and positive for another, and that is the widest of several such stretches. But to count as hyperbolic it has to be larger in size than ε₂ in both, and no such range is 0.05 eV wide. Within that stretch it comes nearest at 4.13 eV, where ε is −1.7 + 15i at 49° from a and 1.6 + 14i at 23° from c.", "The remaining notes are on the crystal's structure and ground state.", "Another structure of this formula, one from Alexandria in space group R-3m, lies 27 meV per atom below the crystal."]}, "run_times": {"this_property": ["r²SCAN+rVV10 single point with independent-particle optics (7 atoms, 384 k-points, 53 empty bands): 9.2 min on 16 vCPUs (AMD EPYC)."]}}